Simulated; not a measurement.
{"formula": "Ta4AlC3", "space_group": "P6_3/mmc", "property": "a calculation that gave no result", "of": "the optical frequencies, with the atoms that move in each", "method": {"name": "lattice dynamics at Γ, starting from the crystal as relaxed in r²SCAN0", "program": "our DFT code", "in_general": "The harmonic frequencies at the zone centre of the primitive cell are calculated in the ground state's own method and magnetic order, for a metal or an insulator. They leave out the longitudinal shift, anharmonicity and the rest of the zone, so they can't show that a crystal is stable. Against 15 or more crystals' measurements, r²SCAN's and HSE06's highest frequency was typically 2 or 3% off, more if soft. Our DFT code gives the force constants, or VASP the forces on displaced atoms, from which our own scripts take them. The scripts impose the crystal's symmetry and the acoustic sum rule, and find the modes.", "caveats": ["Two forms have this group. This is α, of the Ti₄AlN₃ type, and β is calculated apart."]}, "notes": ["Its times may leave out other runs that it had begun."], "structure": {"cell": {"a": 3.114, "c": 24.051}, "sites": [["Ta", "4e", 0, 0, 0.1572], ["Ta", "4f", "1/3", "2/3", 0.0554], ["Al", "2c", "1/3", "2/3", 0.25], ["C", "2a", 0, 0, 0], ["C", "4f", "1/3", "2/3", 0.6077]], "relaxed_in": "r²SCAN0", "starting_structure": "a measured one from the Crystallography Open Database"}, "notes_on_the_results": {"notes": ["The electrons, or their response, did not reach self-consistency."]}, "run_times": {"this_calculation": ["Our DFT code, r²SCAN0 finite-difference Γ-point phonons with their ground state, with its SCF unconverged, 2 runs (16 atoms, 512 k-points): 5.0 to 5.2 h each on 32 vCPUs."]}}